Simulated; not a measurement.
{"formula": "Sr2CuSi2O7", "space_group": "P-42_1m", "property": "shifts of the vibrations at Γ with pressure", "method": {"name": "harmonic modes at Γ, from force constants by displacements in r²SCAN, in cells with 2% less and more volume, with the shape and atoms relaxed, in the same magnetic order", "program": "The DFT code, with our own scripts for the modes and their slopes", "known_error": "We haven't tested a magnet's slopes against measurement, but in 14 insulators without moments, half of 62 measured slopes, all under 10 cm⁻¹ per GPa, were met within 0.4."}, "notes": ["A Grüneisen parameter is −d ln ν/d ln V, and a slope is that times the frequency over the bulk modulus, both at zero pressure and 0 K.", "In our tests, two codes' Grüneisen parameters differed by up to 0.15 for lines above 170 cm⁻¹, and mostly by up to 0.4 for those from 90 to 150, and none under 90 was compared. For a line near 90 cm⁻¹ that pressure softens fast, they were −5.9 and −4.4.", "Polar modes are taken at their transverse frequencies.", "The remaining notes are on the crystal's structure and ground state.", "r²SCAN can choose the wrong magnetic order, or give one to a crystal that really has none."], "caution": "The crystal's structure or ground state is in some doubt; see the notes after the results.", "structure": {"cell": {"a": 8.126, "c": 5.048}, "sites": [["Sr", "4e", 0.1662, 0.6662, 0.4919], ["Cu", "2a", 0, 0, 0], ["Si", "4e", 0.3637, 0.8637, 0.0363], ["O", "2c", 0, 0.5, 0.8488], ["O", "4e", 0.3651, 0.8651, 0.7194], ["O", "8f", 0.081, 0.1931, 0.8219]], "relaxed_in": "r²SCAN", "starting_structure": "a calculated one from the Materials Project"}, "values": {"highest_mode_slope_cm-1_per_GPa": 6.0, "highest_mode_gruneisen_parameter": 0.56, "least_gruneisen_parameter_of_modes_from_50_cm-1": -2.9, "modes": [{"frequency_cm-1": 62, "symmetry": "B1", "allowed_in": "Raman", "gruneisen_parameter": -2.9, "slope_cm-1_per_GPa": -1.9, "kinetic_energy_and_motion": "Sr 48%, Cu 45%"}, {"frequency_cm-1": 63, "symmetry": "E", "allowed_in": "Raman and infrared", "gruneisen_parameter": 3.7, "slope_cm-1_per_GPa": 2.5, "kinetic_energy_and_motion": "O 54%, Sr 29%"}, {"frequency_cm-1": 87, "symmetry": "B1", "allowed_in": "Raman", "gruneisen_parameter": 0.8, "slope_cm-1_per_GPa": 0.8, "kinetic_energy_and_motion": "Sr 51%, Cu 47%"}, {"frequency_cm-1": 89, "symmetry": "A2", "allowed_in": "neither Raman nor infrared", "gruneisen_parameter": 4.8, "slope_cm-1_per_GPa": 4.5, "kinetic_energy_and_motion": "Sr 59%, O 38%"}, {"frequency_cm-1": 104, "symmetry": "B2", "allowed_in": "Raman and infrared", "gruneisen_parameter": -1.0, "slope_cm-1_per_GPa": -1.1, "kinetic_energy_and_motion": "Cu 80%"}, {"frequency_cm-1": 110, "symmetry": "E", "allowed_in": "Raman and infrared", "gruneisen_parameter": 2.5, "slope_cm-1_per_GPa": 2.8, "kinetic_energy_and_motion": "Sr 66%, O 17%"}, {"frequency_cm-1": 118, "symmetry": "A1", "allowed_in": "Raman", "gruneisen_parameter": 2.2, "slope_cm-1_per_GPa": 2.7, "kinetic_energy_and_motion": "Sr 99%"}, {"frequency_cm-1": 125, "symmetry": "E", "allowed_in": "Raman and infrared", "gruneisen_parameter": 1.8, "slope_cm-1_per_GPa": 2.4, "kinetic_energy_and_motion": "Sr 74%"}, {"frequency_cm-1": 144, "symmetry": "A1", "allowed_in": "Raman", "gruneisen_parameter": 1.6, "slope_cm-1_per_GPa": 2.4, "kinetic_energy_and_motion": "Sr 89%"}, {"frequency_cm-1": 150, "symmetry": "E", "allowed_in": "Raman and infrared", "gruneisen_parameter": 1.6, "slope_cm-1_per_GPa": 2.5, "kinetic_energy_and_motion": "Sr 49%, Cu 23%, O 20%"}, {"frequency_cm-1": 150, "symmetry": "A2", "allowed_in": "neither Raman nor infrared", "gruneisen_parameter": -0.1, "slope_cm-1_per_GPa": -0.1, "kinetic_energy_and_motion": "O 48%, Sr 40%"}, {"frequency_cm-1": 151, "symmetry": "B1", "allowed_in": "Raman", "gruneisen_parameter": 1.4, "slope_cm-1_per_GPa": 2.1, "kinetic_energy_and_motion": "O 81%, Si 16%"}, {"frequency_cm-1": 168, "symmetry": "E", "allowed_in": "Raman and infrared", "gruneisen_parameter": 0.3, "slope_cm-1_per_GPa": 0.5, "kinetic_energy_and_motion": "O 72%, Si 19%"}, {"frequency_cm-1": 175, "symmetry": "B2", "allowed_in": "Raman and infrared", "gruneisen_parameter": 1.72, "slope_cm-1_per_GPa": 3.1, "kinetic_energy_and_motion": "Sr 58%, O 31%"}, {"frequency_cm-1": 183, "symmetry": "A1", "allowed_in": "Raman", "gruneisen_parameter": 1.58, "slope_cm-1_per_GPa": 3.0, "kinetic_energy_and_motion": "O 63%, Si 33%; shifts Si₂O₇ groups"}, {"frequency_cm-1": 187, "symmetry": "B2", "allowed_in": "Raman and infrared", "gruneisen_parameter": 2.33, "slope_cm-1_per_GPa": 4.6, "kinetic_energy_and_motion": "Sr 82%"}, {"frequency_cm-1": 193, "symmetry": "E", "allowed_in": "Raman and infrared", "gruneisen_parameter": 2.06, "slope_cm-1_per_GPa": 4.2, "kinetic_energy_and_motion": "O 50%, Sr 27%, Si 23%"}, {"frequency_cm-1": 202, "symmetry": "E", "allowed_in": "Raman and infrared", "gruneisen_parameter": 1.16, "slope_cm-1_per_GPa": 2.4, "kinetic_energy_and_motion": "O 61%, Cu 29%"}, {"frequency_cm-1": 228, "symmetry": "A2", "allowed_in": "neither Raman nor infrared", "gruneisen_parameter": 1.06, "slope_cm-1_per_GPa": 2.5, "kinetic_energy_and_motion": "O 96%; bends Si₂O₇ groups"}, {"frequency_cm-1": 247, "symmetry": "E", "allowed_in": "Raman and infrared", "gruneisen_parameter": 0.97, "slope_cm-1_per_GPa": 2.5, "kinetic_energy_and_motion": "Cu 57%, O 31%"}, {"frequency_cm-1": 249, "symmetry": "A1", "allowed_in": "Raman", "gruneisen_parameter": 1.72, "slope_cm-1_per_GPa": 4.5, "kinetic_energy_and_motion": "O 84%; bends Si₂O₇ groups"}, {"frequency_cm-1": 257, "symmetry": "B1", "allowed_in": "Raman", "gruneisen_parameter": 0.93, "slope_cm-1_per_GPa": 2.5, "kinetic_energy_and_motion": "O 99%; bends Si₂O₇ groups"}, {"frequency_cm-1": 269, "symmetry": "B2", "allowed_in": "Raman and infrared", "gruneisen_parameter": 1.31, "slope_cm-1_per_GPa": 3.7, "kinetic_energy_and_motion": "O 88%; bends Si₂O₇ groups"}, {"frequency_cm-1": 275, "symmetry": "A1", "allowed_in": "Raman", "gruneisen_parameter": 0.7, "slope_cm-1_per_GPa": 2.0, "kinetic_energy_and_motion": "O 94%; bends Si₂O₇ groups"}, {"frequency_cm-1": 306, "symmetry": "E", "allowed_in": "Raman and infrared", "gruneisen_parameter": 1.06, "slope_cm-1_per_GPa": 3.4, "kinetic_energy_and_motion": "O 89%; bends Si₂O₇ groups"}, {"frequency_cm-1": 320, "symmetry": "E", "allowed_in": "Raman and infrared", "gruneisen_parameter": 0.88, "slope_cm-1_per_GPa": 3.0, "kinetic_energy_and_motion": "O 79%, Cu 15%; bends Si₂O₇ groups"}, {"frequency_cm-1": 341, "symmetry": "B2", "allowed_in": "Raman and infrared", "gruneisen_parameter": 0.79, "slope_cm-1_per_GPa": 2.8, "kinetic_energy_and_motion": "O 83%; bends Si₂O₇ groups"}, {"frequency_cm-1": 360, "symmetry": "B1", "allowed_in": "Raman", "gruneisen_parameter": 1.4, "slope_cm-1_per_GPa": 5.3, "kinetic_energy_and_motion": "O 96%; bends Si₂O₇ groups"}, {"frequency_cm-1": 398, "symmetry": "E", "allowed_in": "Raman and infrared", "gruneisen_parameter": 1.09, "slope_cm-1_per_GPa": 4.5, "kinetic_energy_and_motion": "O 90%; bends Si₂O₇ groups"}, {"frequency_cm-1": 441, "symmetry": "A2", "allowed_in": "neither Raman nor infrared", "gruneisen_parameter": 0.66, "slope_cm-1_per_GPa": 3.0, "kinetic_energy_and_motion": "O 98%; bends Si₂O₇ groups"}, {"frequency_cm-1": 448, "symmetry": "B1", "allowed_in": "Raman", "gruneisen_parameter": 0.39, "slope_cm-1_per_GPa": 1.8, "kinetic_energy_and_motion": "O 56%, Si 42%; bends Si₂O₇ groups"}, {"frequency_cm-1": 451, "symmetry": "B2", "allowed_in": "Raman and infrared", "gruneisen_parameter": 0.8, "slope_cm-1_per_GPa": 3.8, "kinetic_energy_and_motion": "O 95%; bends Si₂O₇ groups"}, {"frequency_cm-1": 455, "symmetry": "A2", "allowed_in": "neither Raman nor infrared", "gruneisen_parameter": 0.79, "slope_cm-1_per_GPa": 3.8, "kinetic_energy_and_motion": "O 59%, Si 40%; bends Si₂O₇ groups"}, {"frequency_cm-1": 460, "symmetry": "E", "allowed_in": "Raman and infrared", "gruneisen_parameter": 0.25, "slope_cm-1_per_GPa": 1.2, "kinetic_energy_and_motion": "O 59%, Si 40%; bends Si₂O₇ groups"}, {"frequency_cm-1": 462, "symmetry": "A1", "allowed_in": "Raman", "gruneisen_parameter": 0.66, "slope_cm-1_per_GPa": 3.2, "kinetic_energy_and_motion": "O 98%; bends Si₂O₇ groups"}, {"frequency_cm-1": 519, "symmetry": "E", "allowed_in": "Raman and infrared", "gruneisen_parameter": 0.41, "slope_cm-1_per_GPa": 2.2, "kinetic_energy_and_motion": "O 75%, Si 21%; bends Si₂O₇ groups"}, {"frequency_cm-1": 554, "symmetry": "E", "allowed_in": "Raman and infrared", "gruneisen_parameter": 0.73, "slope_cm-1_per_GPa": 4.2, "kinetic_energy_and_motion": "O 77%, Si 18%; bends Si₂O₇ groups"}, {"frequency_cm-1": 575, "symmetry": "B2", "allowed_in": "Raman and infrared", "gruneisen_parameter": 0.53, "slope_cm-1_per_GPa": 3.2, "kinetic_energy_and_motion": "O 79%, Si 20%; bends Si₂O₇ groups"}, {"frequency_cm-1": 581, "symmetry": "A1", "allowed_in": "Raman", "gruneisen_parameter": 0.59, "slope_cm-1_per_GPa": 3.6, "kinetic_energy_and_motion": "O 71%, Si 29%; bends Si₂O₇ groups"}, {"frequency_cm-1": 647, "symmetry": "A1", "allowed_in": "Raman", "gruneisen_parameter": 0.56, "slope_cm-1_per_GPa": 3.8, "kinetic_energy_and_motion": "Si 55%, O 45%; stretches Si–O symmetrically"}, {"frequency_cm-1": 662, "symmetry": "B2", "allowed_in": "Raman and infrared", "gruneisen_parameter": 0.57, "slope_cm-1_per_GPa": 3.9, "kinetic_energy_and_motion": "Si 54%, O 46%; stretches Si–O symmetrically"}, {"frequency_cm-1": 839, "symmetry": "E", "allowed_in": "Raman and infrared", "gruneisen_parameter": 0.53, "slope_cm-1_per_GPa": 4.7, "kinetic_energy_and_motion": "O 86%; stretches Si–O"}, {"frequency_cm-1": 902, "symmetry": "E", "allowed_in": "Raman and infrared", "gruneisen_parameter": 0.52, "slope_cm-1_per_GPa": 4.9, "kinetic_energy_and_motion": "O 56%, Si 44%; stretches Si–O antisymmetrically"}, {"frequency_cm-1": 913, "symmetry": "B2", "allowed_in": "Raman and infrared", "gruneisen_parameter": 0.47, "slope_cm-1_per_GPa": 4.5, "kinetic_energy_and_motion": "O 78%, Si 22%; stretches Si–O symmetrically"}, {"frequency_cm-1": 917, "symmetry": "A1", "allowed_in": "Raman", "gruneisen_parameter": 0.47, "slope_cm-1_per_GPa": 4.5, "kinetic_energy_and_motion": "O 80%, Si 20%; stretches Si–O symmetrically"}, {"frequency_cm-1": 920, "symmetry": "B1", "allowed_in": "Raman", "gruneisen_parameter": 0.57, "slope_cm-1_per_GPa": 5.5, "kinetic_energy_and_motion": "O 62%, Si 38%; stretches Si–O antisymmetrically"}, {"frequency_cm-1": 959, "symmetry": "E", "allowed_in": "Raman and infrared", "gruneisen_parameter": 0.72, "slope_cm-1_per_GPa": 7.2, "kinetic_energy_and_motion": "O 76%, Si 24%; stretches Si–O antisymmetrically"}, {"frequency_cm-1": 1000, "symmetry": "A2", "allowed_in": "neither Raman nor infrared", "gruneisen_parameter": 0.51, "slope_cm-1_per_GPa": 5.3, "kinetic_energy_and_motion": "O 61%, Si 39%; stretches Si–O antisymmetrically"}, {"frequency_cm-1": 1002, "symmetry": "E", "allowed_in": "Raman and infrared", "gruneisen_parameter": 0.7, "slope_cm-1_per_GPa": 7.4, "kinetic_energy_and_motion": "O 67%, Si 33%; stretches Si–O antisymmetrically"}, {"frequency_cm-1": 1004, "symmetry": "B2", "allowed_in": "Raman and infrared", "gruneisen_parameter": 0.57, "slope_cm-1_per_GPa": 5.9, "kinetic_energy_and_motion": "O 54%, Si 46%; stretches Si–O antisymmetrically"}, {"frequency_cm-1": 1014, "symmetry": "A1", "allowed_in": "Raman", "gruneisen_parameter": 0.56, "slope_cm-1_per_GPa": 6.0, "kinetic_energy_and_motion": "O 56%, Si 44%; stretches Si–O antisymmetrically"}], "bulk_modulus_GPa": 96, "percent_change_of_axes_for_1_percent_of_volume": {"a": 0.27, "c": 0.46}}, "ground_state": {"method": "r²SCAN", "program": "dft", "energy_above_hull_meV_per_atom": 37, "magnetic_order": "antiferromagnetic"}, "notes_on_the_results": {"notes": ["A separate calculation of its harmonic spectrum, by frozen waves, found no imaginary mode at its own wavevectors.", "The remaining notes are on the crystal's structure and ground state.", "Without a U, the gap in r²SCAN of a compound with moments on an open d shell can be several times too narrow."]}, "run_times": {"this_property": ["r²SCAN relaxation in a fixed cell, 5 runs (24 atoms, 128 k-points, spin-polarised): from 25 s (1 step) to 77 s (4 steps) on 16 vCPUs, summing to 4.0 min.", "r²SCAN finite-difference Γ-point phonons with their ground state, 3 runs (24 atoms, 72 k-points, spin-polarised): 6.1 to 11 min each on 16 vCPUs, summing to 25 min.", "Together these used 7.8 vCPU-hours."]}}